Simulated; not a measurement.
{"formula": "NaLi2AlH6", "space_group": "R3", "property": "relaxed structure and formation energy", "method": {"name": "r²SCAN", "program": "dft", "known_error": "On compounds other than oxides and halides in our tests, it missed measured formation enthalpies by 0.06 eV per atom and volumes by 1.6% on average. Its competing phases and elements may have used any of our builds. Put on one zero, their energies agreed within 0.13 meV per atom in nine of ten, but about one magnetic run in fifty ended in another state."}, "notes": ["A learned potential took the relaxation's first steps, and DFT finished it. No distortion of lower symmetry was looked for, except any that an order of spins or orbitals brings, so the crystal may be unstable against one.", "The hull is built from a list of measured and predicted phases of these elements, in the same method. Most of those were relaxed by a learned potential and then loosely by DFT, which in a few left the potential's cell as it was.", "The formation energy leaves out zero-point energy, which matters with so much hydrogen.", "A label such as Li1 counts that element's sites, in the structure's order.", "The formation energy is relative to bcc Na, bcc Li, fcc Al and H₂ molecules.", "Our list of phases has no other structure of this formula, so none was compared.", "The gap in r²SCAN is typically 20 to 30% too narrow, by our tests."], "values": {"formation_energy_eV_per_atom": -0.301, "energy_above_hull_meV_per_atom": 21, "cohesive_energy_eV_per_atom": 2.48, "band_gap_eV": 4.24, "gap_is_direct": false, "least_direct_gap_eV": 4.64, "density_g_per_cm3": 1.23, "volume_Å3_per_atom": 9.47, "magnetic_order": "none", "dimensions_of_bonding": 3, "is_polar": true, "nearest_neighbours_Å": {"Al–H": 1.75, "Li–H": 1.87, "Na–H": 2.11}, "neighbours": {"Na": "6 H (3 at 2.11 and 3 at 2.41 Å) [NaH₆ octahedron, uneven bonds, angles 76 to 108°]", "Li1": "6 H (3 at 1.87 and 3 at 2.09 Å) [LiH₆ octahedron, uneven bonds, angles 74 to 102°]", "Li2": "6 H (3 at 1.96 and 3 at 2.08 Å) [LiH₆ octahedron, angles 69 to 101°]", "Al": "6 H at 1.75 Å [AlH₆ octahedron, angles 84 to 95°]", "H1": "1 Al at 1.75 Å, 2 Li at 1.96 and 2.09 Å and 1 Na at 2.41 Å", "H2": "1 Al at 1.75 Å, 2 Li at 1.87 and 2.08 Å and 1 Na at 2.11 Å"}, "shortest_distances_of_other_pairs_Å": {"Li–Al": 2.69, "Na–Li": 2.9, "Na–Al": 3.41, "Li–Li": 3.53}, "lowest_mixture_of_other_formulas": [{"formula": "Li3AlH6", "space_group": "R-3", "share_of_atoms": 0.5, "formation_energy_eV_per_atom": -0.34, "structure_is_from": "the Materials Project"}, {"formula": "Na2LiAlH6", "space_group": "P2_1/c", "share_of_atoms": 0.5, "formation_energy_eV_per_atom": -0.305, "structure_is_from": "the Materials Project"}], "energy_above_that_mixture_meV_per_atom": 21}, "structure": {"cell": {"a": 4.934, "c": 13.477}, "sites": [["Na", "3a", 0, 0, 0], ["Li", "3a", 0, 0, 0.2156], ["Li", "3a", 0, 0, 0.7271], ["Al", "3a", 0, 0, 0.5275], ["H", "9b", 0.0324, 0.3612, 0.1266], ["H", "9b", 0.0842, 0.71, 0.2768]], "relaxed_in": "r²SCAN", "before_relaxation": {"source": "a calculated one from the Alexandria database", "space_group": "R3", "cell": {"a": 4.921, "c": 13.408}, "sites": [["Na", "3a", 0, 0, 0], ["Li", "3a", 0, 0, 0.2163], ["Li", "3a", 0, 0, 0.7292], ["Al", "3a", 0, 0, 0.5296], ["H", "9b", 0.0291, 0.3589, 0.1286], ["H", "9b", 0.0859, 0.7145, 0.2803]]}}, "notes_on_the_results": {"notes": ["Through its 6 H, Na shares a face with 1 Li, edges with 3 Li, and corners with 3 Li and 6 Al. Through its 6 H, Li1 shares a face with 1 Na, edges with 3 Al, and corners with 3 Na and 6 Li (Li–H–Li 122 to 142°). Through its 6 H, Li2 shares a face with 1 Al, edges with 3 Na, and corners with 6 Li (Li–H–Li 122 to 142°) and 3 Al. Through its 6 H, Al shares a face with 1 Li, edges with 3 Li, and corners with 6 Na and 3 Li.", "No moments survive from a start with parallel spins.", "The band gap is indirect, from a point near k = (0.27, −0.11, 1.11) to Γ. The least direct gap lies at a point near k = (0, 0.02, 0.11). Here k is in the reciprocal axes of the conventional cell."]}, "run_times": {"relaxation_and_ground_state": ["The learned potential PET-MAD, first guess at the structure, which DFT may not use (10 atoms): 13 s on 4 vCPUs (Intel Xeon).", "r²SCAN single point, 2 runs (10 atoms): 3 s (100 k-points, spin-polarised) and 4 s (432 k-points) on 4 vCPUs (AMD EPYC).", "r²SCAN relaxation (10 atoms, 100 k-points, 7 steps): 4 s on 4 vCPUs (AMD EPYC).", "r²SCAN single point with band energies, 3 runs (10 atoms, 100 k-points): from 3 s (bands at 7 k-points) to 7 s (bands at 41 k-points) on 4 vCPUs, summing to 15 s.", "Together these used 2.6 vCPU-minutes."]}}